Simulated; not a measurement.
{"material": "amorphous Ga₀.₈Mg₀.₂O₁.₄ on Si", "family": "amorphous insulators on silicon, germanium and other cubic channels", "design": {"channel": "Si", "host": "Ga", "guest": "Mg", "share": 0.2, "nitrogen": 0}, "what": "one cell of amorphous Ga₀.₈Mg₀.₂O₁.₄", "formula": "Ga40Mg10O70", "method": "Quenched from the melt with the learned potential PET-MAD, which also gave the vibrations, and relaxed with its cell in r²SCAN (our DFT code). The gap with vibrations is from one snapshot, so its difference from the gap at rest is noisy. A gap is at Γ. It passes over one filled level for every 20 anions, and up to as many empty ones that are spread over fewer than ten atoms. The optical permittivity is from r²SCAN in VASP.", "check_against_measurements": {"summary": "This method failed its check, against internal photoemission from one group on 12 channels and photoemission from seven groups on silicon. Between channels, a change in the insulator's conduction edge over the channel's valence edge was 0.68 eV off (root mean square), where 0.5 was allowed and predicting no change gives 0.70. A change of insulator was 0.69 eV off for electrons, against 0.64, and 0.87 for holes, against 0.92. Without silica, both were about twice as far off as predicting no change. Against internal photoemission, the conduction edges of insulators other than silica lay 0.5 eV too low on silicon, on average, and 0.5 eV too high on germanium. Barriers for holes were 0.7 eV too high on average, and Al₂O₃'s and HfO₂'s on silicon 0.9 to 2.3 eV too high. Nine of the alloy channels weren't compared, SiGe among them. The channel's gap, which the barrier for electrons subtracts, is unchecked, as are the density, the permittivity and the bonds.", "properties": {}}, "caveats": ["By our own rule, a cell is partly crystallised if its cations' strongest Bragg peak is over half a perfect crystal's. Glassy ones have 0.15 to 0.4 of it, and some lie between.", "The hybrid's gaps of these glasses can miss those of real films by about 2 eV either way. Silica's is 9.9 eV against a measured 8.9 (Afanas'ev and Stesmans, 2000)."], "quench_ps": 14.4, "partly_crystallised": false, "density_g_cm3": 4.946, "optical_permittivity_zz": 3.492, "gap_ev": {"r2scan": 2.566, "hse06": 3.672, "dielectric_dependent_pbe0": 4.765, "dielectric_dependent_pbe0_with_vibrations": 4.641}, "cations": {"Ga": {"anions_around": 4.6, "median_bond_angstrom": 1.905}, "Mg": {"anions_around": 5.3, "median_bond_angstrom": 2.05}}, "largest_force_left_ev_angstrom": 0.034, "structure_from_learned_potential": {"lattice_angstrom": [[11.185, 0.0, 0.0], [0.0, 11.185, 0.0], [0.0, 0.0, 11.185]], "sites_fractional": [["Mg", 0.9266, 0.7286, 0.3586], ["Ga", 0.3451, 0.2526, 0.953], ["Ga", 0.5667, 0.8333, 0.7925], ["Ga", 0.5114, 0.1369, 0.647], ["Mg", 0.2726, 0.5122, 0.5528], ["O", 0.4854, 0.5054, 0.896], ["O", 0.0144, 0.7792, 0.5547], ["O", 0.8845, 0.3891, 0.6552], ["O", 0.6436, 0.8529, 0.6318], ["Ga", 0.9754, 0.4522, 0.2275], ["O", 0.0826, 0.4951, 0.6049], ["Ga", 0.3052, 0.4952, 0.8698], ["O", 0.5148, 0.3074, 0.6769], ["O", 0.1552, 0.7736, 0.0753], ["Ga", 0.7883, 0.9956, 0.9945], ["Ga", 0.658, 0.7377, 0.5074], ["O", 0.9089, 0.2422, 0.4848], ["Ga", 0.7631, 0.5, 0.6837], ["O", 0.4356, 0.9565, 0.4497], ["Ga", 0.7022, 0.4641, 0.1716], ["O", 0.9454, 0.903, 0.3111], ["O", 0.9058, 0.6245, 0.212], ["O", 0.433, 0.4012, 0.2242], ["O", 0.6049, 0.0452, 0.0438], ["O", 0.9573, 0.0482, 0.9827], ["O", 0.2888, 0.4043, 0.0101], ["Ga", 0.8354, 0.7286, 0.826], ["O", 0.3119, 0.5481, 0.7178], ["Ga", 0.5449, 0.3734, 0.8221], ["O", 0.9546, 0.2981, 0.8779], ["O", 0.2026, 0.9223, 0.5936], ["O", 0.7508, 0.1533, 0.9067], ["Ga", 0.5847, 0.6274, 0.9429], ["O", 0.4852, 0.0366, 0.7764], ["O", 0.33, 0.1134, 0.6271], ["O", 0.287, 0.6582, 0.9225], ["O", 0.0599, 0.3921, 0.3647], ["O", 0.6909, 0.9459, 0.8477], ["Ga", 0.414, 0.242, 0.2415], ["Ga", 0.9475, 0.1545, 0.1232], ["O", 0.308, 0.3182, 0.8034], ["Mg", 0.5753, 0.8818, 0.0995], ["Mg", 0.0978, 0.651, 0.9403], ["Ga", 0.166, 0.7916, 0.4731], ["Ga", 0.159, 0.6711, 0.2053], ["Mg", 0.4585, 0.5578, 0.3296], ["Ga", 0.0745, 0.989, 0.327], ["Ga", 0.2552, 0.2555, 0.6632], ["Ga", 0.0091, 0.1472, 0.5716], ["O", 0.3092, 0.6026, 0.2347], ["O", 0.3142, 0.1578, 0.3476], ["O", 0.759, 0.8518, 0.0864], ["O", 0.9297, 0.0176, 0.6193], ["Ga", 0.9828, 0.6274, 0.5958], ["O", 0.9249, 0.6985, 0.9588], ["O", 0.2091, 0.307, 0.2158], ["Ga", 0.2742, 0.7064, 0.7435], ["Ga", 0.1839, 0.2726, 0.3809], ["O", 0.5116, 0.2448, 0.9199], ["O", 0.5189, 0.1857, 0.4883], ["O", 0.1639, 0.2027, 0.9727], ["O", 0.8871, 0.866, 0.7607], ["Ga", 0.6639, 0.1774, 0.1294], ["Ga", 0.7404, 0.4977, 0.4136], ["O", 0.7082, 0.4162, 0.8207], ["Ga", 0.7502, 0.1985, 0.5129], ["Ga", 0.9668, 0.4032, 0.5], ["O", 0.8195, 0.4128, 0.2809], ["O", 0.6734, 0.6897, 0.8159], ["O", 0.2905, 0.9292, 0.9392], ["O", 0.803, 0.0895, 0.1589], ["Mg", 0.7756, 0.9353, 0.3092], ["O", 0.6288, 0.5379, 0.2989], ["Mg", 0.4114, 0.8064, 0.5548], ["O", 0.6918, 0.1179, 0.6525], ["Ga", 0.7935, 0.3092, 0.9197], ["Ga", 0.5918, 0.0958, 0.8867], ["O", 0.5132, 0.7795, 0.9568], ["Mg", 0.1177, 0.9041, 0.9441], ["Mg", 0.3045, 0.9741, 0.7646], ["O", 0.1067, 0.486, 0.8662], ["O", 0.2165, 0.9148, 0.3626], ["Ga", 0.7708, 0.969, 0.6863], ["O", 0.8848, 0.608, 0.7258], ["Ga", 0.5234, 0.355, 0.5161], ["Ga", 0.0239, 0.405, 0.7489], ["O", 0.765, 0.7784, 0.3991], ["Ga", 0.5684, 0.0674, 0.3789], ["O", 0.3664, 0.1625, 0.0955], ["Ga", 0.334, 0.7932, 0.0187], ["O", 0.9717, 0.3148, 0.1168], ["O", 0.503, 0.7261, 0.4252], ["O", 0.6894, 0.3549, 0.4949], ["O", 0.4178, 0.8202, 0.1633], ["Ga", 0.2083, 0.162, 0.1314], ["O", 0.4075, 0.814, 0.7277], ["O", 0.5941, 0.9363, 0.2732], ["Ga", 0.0431, 0.1475, 0.8632], ["O", 0.115, 0.1191, 0.4453], ["O", 0.6772, 0.5774, 0.5631], ["O", 0.4297, 0.4742, 0.4767], ["O", 0.2388, 0.3357, 0.5239], ["Ga", 0.0444, 0.8953, 0.6864], ["O", 0.0859, 0.2373, 0.6979], ["O", 0.6981, 0.5911, 0.0596], ["Ga", 0.8297, 0.7008, 0.0926], ["O", 0.2726, 0.6961, 0.5534], ["O", 0.7048, 0.3301, 0.0682], ["Ga", 0.461, 0.8466, 0.3166], ["O", 0.729, 0.0697, 0.4158], ["O", 0.5685, 0.1905, 0.2595], ["O", 0.1004, 0.6935, 0.3537], ["Ga", 0.2838, 0.4543, 0.1688], ["O", 0.0824, 0.0833, 0.1918], ["Mg", 0.0954, 0.3768, 0.0054], ["Ga", 0.2823, 0.036, 0.4751], ["O", 0.1113, 0.0134, 0.7982], ["O", 0.895, 0.5556, 0.4654], ["O", 0.1079, 0.5186, 0.1334], ["O", 0.1242, 0.7721, 0.7913]]}, "structure_after_r2scan": {"lattice_angstrom": [[11.204, -0.137, -0.148], [-0.137, 11.06, -0.033], [-0.148, -0.033, 11.252]], "sites_fractional": [["Mg", 0.9275, 0.726, 0.3615], ["Ga", 0.3433, 0.2525, 0.9563], ["Ga", 0.5666, 0.8314, 0.7942], ["Ga", 0.5149, 0.1383, 0.6467], ["Mg", 0.2755, 0.5145, 0.5507], ["O", 0.4846, 0.5043, 0.8966], ["O", 0.0135, 0.7782, 0.5505], ["O", 0.8827, 0.3848, 0.6525], ["O", 0.6365, 0.8508, 0.6291], ["Ga", 0.9744, 0.4539, 0.2249], ["O", 0.0816, 0.4958, 0.6069], ["Ga", 0.3043, 0.4941, 0.8688], ["O", 0.5176, 0.3093, 0.6779], ["O", 0.1589, 0.7753, 0.073], ["Ga", 0.7855, 0.9948, 0.9948], ["Ga", 0.66, 0.7343, 0.5071], ["O", 0.9123, 0.2434, 0.4815], ["Ga", 0.7633, 0.4924, 0.6835], ["O", 0.4351, 0.9554, 0.4469], ["Ga", 0.7039, 0.4667, 0.1731], ["O", 0.9435, 0.9008, 0.3084], ["O", 0.9057, 0.6237, 0.2105], ["O", 0.4318, 0.4019, 0.2271], ["O", 0.6013, 0.0425, 0.0447], ["O", 0.953, 0.0482, 0.9827], ["O", 0.2893, 0.4057, 0.0116], ["Ga", 0.8343, 0.7275, 0.826], ["O", 0.3114, 0.5468, 0.7169], ["Ga", 0.5455, 0.3723, 0.8262], ["O", 0.9532, 0.2946, 0.8741], ["O", 0.1981, 0.9263, 0.5946], ["O", 0.7471, 0.1548, 0.9132], ["Ga", 0.5854, 0.6281, 0.9444], ["O", 0.4862, 0.0373, 0.7731], ["O", 0.3313, 0.1172, 0.6245], ["O", 0.2857, 0.6584, 0.9201], ["O", 0.0606, 0.3965, 0.362], ["O", 0.691, 0.946, 0.846], ["Ga", 0.4185, 0.2412, 0.2453], ["Ga", 0.9461, 0.1543, 0.1221], ["O", 0.3095, 0.3177, 0.8058], ["Mg", 0.577, 0.8783, 0.1027], ["Mg", 0.0987, 0.6497, 0.938], ["Ga", 0.1665, 0.7931, 0.4744], ["Ga", 0.1613, 0.674, 0.2045], ["Mg", 0.4613, 0.557, 0.3319], ["Ga", 0.0729, 0.9899, 0.3265], ["Ga", 0.2562, 0.258, 0.663], ["Ga", 0.0116, 0.1473, 0.5683], ["O", 0.3096, 0.604, 0.2394], ["O", 0.3121, 0.1626, 0.3468], ["O", 0.7583, 0.8514, 0.0849], ["O", 0.9279, 0.0189, 0.6169], ["Ga", 0.9827, 0.6283, 0.6038], ["O", 0.9276, 0.7052, 0.9592], ["O", 0.2011, 0.3101, 0.2133], ["Ga", 0.2722, 0.7054, 0.7405], ["Ga", 0.1822, 0.2761, 0.378], ["O", 0.5081, 0.2431, 0.9224], ["O", 0.5187, 0.1841, 0.4881], ["O", 0.1622, 0.2011, 0.9743], ["O", 0.8832, 0.8627, 0.7526], ["Ga", 0.6645, 0.1767, 0.1312], ["Ga", 0.7424, 0.4967, 0.4139], ["O", 0.7102, 0.4154, 0.8238], ["Ga", 0.7553, 0.2003, 0.5174], ["Ga", 0.9706, 0.4062, 0.497], ["O", 0.82, 0.4123, 0.2822], ["O", 0.6716, 0.6897, 0.8176], ["O", 0.292, 0.9299, 0.9332], ["O", 0.8025, 0.0897, 0.1616], ["Mg", 0.776, 0.9349, 0.3145], ["O", 0.6306, 0.5383, 0.2992], ["Mg", 0.4231, 0.8048, 0.5568], ["O", 0.6947, 0.1196, 0.6536], ["Ga", 0.7965, 0.3113, 0.9265], ["Ga", 0.5882, 0.0956, 0.8901], ["O", 0.5141, 0.7795, 0.9571], ["Mg", 0.1191, 0.9042, 0.9446], ["Mg", 0.3051, 0.9739, 0.7602], ["O", 0.1078, 0.4833, 0.8653], ["O", 0.2144, 0.9177, 0.3636], ["Ga", 0.7683, 0.9687, 0.6849], ["O", 0.8845, 0.6051, 0.7296], ["Ga", 0.5255, 0.3555, 0.5176], ["Ga", 0.0231, 0.3997, 0.7474], ["O", 0.7668, 0.776, 0.402], ["Ga", 0.5712, 0.0661, 0.3805], ["O", 0.3644, 0.1638, 0.0997], ["Ga", 0.3354, 0.7949, 0.015], ["O", 0.9628, 0.318, 0.109], ["O", 0.5041, 0.7235, 0.4237], ["O", 0.6904, 0.3537, 0.4945], ["O", 0.417, 0.8196, 0.1618], ["Ga", 0.2073, 0.1624, 0.1332], ["O", 0.4074, 0.8138, 0.7283], ["O", 0.5958, 0.9331, 0.2756], ["Ga", 0.039, 0.1453, 0.8634], ["O", 0.1142, 0.1209, 0.443], ["O", 0.6796, 0.5747, 0.5641], ["O", 0.431, 0.4736, 0.4781], ["O", 0.2351, 0.3376, 0.5242], ["Ga", 0.0413, 0.8958, 0.683], ["O", 0.0877, 0.2369, 0.6974], ["O", 0.6996, 0.5922, 0.0601], ["Ga", 0.8335, 0.704, 0.0911], ["O", 0.2759, 0.6993, 0.552], ["O", 0.7026, 0.3315, 0.0697], ["Ga", 0.4602, 0.8438, 0.3159], ["O", 0.7308, 0.0687, 0.4212], ["O", 0.5712, 0.1885, 0.2607], ["O", 0.1019, 0.6954, 0.3504], ["Ga", 0.2836, 0.4555, 0.1695], ["O", 0.0801, 0.0841, 0.1919], ["Mg", 0.0952, 0.3766, 0.006], ["Ga", 0.2844, 0.0391, 0.4735], ["O", 0.1061, 0.0109, 0.8007], ["O", 0.8963, 0.5569, 0.4672], ["O", 0.1062, 0.5214, 0.1298], ["O", 0.1211, 0.7658, 0.783]]}, "run_times": ["r²SCAN and HSE06 on the channel's crystal in our DFT code (8 atoms): 26 s on 16 vCPUs (Intel Xeon).", "melt, quench and vibrations of the glass with PET-MAD, 6 runs (120 atoms): 1,311 to 3,586 s each on 4 vCPUs (AMD EPYC, Intel Xeon).", "r²SCAN relaxation of the glass in our DFT code, 6 runs (120 atoms): 123 to 498 s each on 16 vCPUs (AMD EPYC, Intel Xeon).", "levels of the glass in our DFT code, once with HSE06 and twice with dielectric-dependent PBE0, 6 runs (120 atoms): 364 to 600 s each on 16 vCPUs (AMD EPYC).", "melt and quench of the insulator on the channel with PET-MAD, 10 runs (236 atoms): 533 to 1,902 s each on 16 vCPUs (AMD EPYC, Intel Xeon).", "r²SCAN relaxation of the stack in our DFT code, 10 runs (236 atoms): 126 to 363 s each on 16 vCPUs (AMD EPYC, Intel Xeon)."]}